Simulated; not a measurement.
{"formula": "CaV(PO4)2", "space_group": "C2/m", "property": "orbital make-up of the electronic states", "method": {"name": "r²SCAN+U (U = 1 eV on V), with Löwdin's projections of the states", "program": "our DFT code", "known_error": "In our tests on eleven compounds of Cr to Ni, VASP's U, which acts on other orbitals than our DFT code's, gave the d states 1 to 9 points more of the valence edge, in one made the lowest empty state another band's, and moved the d states' centre up by up to 0.4 eV and the anion's p down by up to 0.6 in the five where those were compared, while another choice of orbitals often changes a share by 10 to 60% of itself."}, "notes": ["Our DFT code projects the states on free atoms' orbitals, made orthogonal by Löwdin's method, and our own script averages over energy, so counts and shares are approximate.", "A shell's centre is the mean energy of the middle 80% of its filled states, over all its element's atoms, and its marks are the means around their 10% and 90% points. Its count includes its share of the bonds, so a formally empty shell has one too.", "What a shell has below the lowest energy that is counted, as in the 2s bands of N, O and F, is left out, so its count can be short.", "Energies are from the valence-band top, and states are counted down to −12 eV. A shell may have gaps between its marks, so its centre is a mean and needn't be a level. Weight in a distant band can pull a mark far out, and the centre too.", "The U lowers the filled states of the shell that it acts on and raises the empty ones, so these figures depend on its size.", "The shares of the highest filled and the lowest empty state are means over any states that are degenerate with them. Those within 0.3 eV can differ, since a flatter band nearby can outweigh that state.", "The rest of the states lies in shells that aren't named, such as most elements' outer s, or in no orbital, as between the atoms. Most metals' empty p shells aren't projected on, so their neighbours' counts and shares take in part of that weight.", "The empty d shell of Ca is projected on for the shares, and not for the counts.", "The d shell of Ca is wide enough to take in part of the neighbours' states, so its weight in the filled states can be too high.", "The remaining notes are on the crystal's structure and ground state.", "r²SCAN+U can choose the wrong magnetic order, or give one to a crystal that really has none.", "A U can give moments to a compound with one d electron that really has none, as it does the metal SrVO₃, and VO₂, whose ions really pair."], "caution": "The crystal's structure or ground state is in some doubt; see the notes after the results.", "structure": {"cell": {"a": 7.852, "b": 5.22, "c": 7, "beta": 92.86}, "sites": [["Ca", "2a", 0, 0, 0], ["V", "2c", 0, 0, 0.5], ["P", "4i", 0.3641, 0, 0.7261], ["O", "4i", 0.2298, 0, 0.5554], ["O", "4i", 0.2889, 0, 0.9186], ["O", "8j", 0.0266, 0.2554, 0.2953]], "relaxed_in": "r²SCAN+U (U = 1 eV on V)", "starting_structure": "a calculated one from the Open Quantum Materials Database"}, "values": {"filled_shells": {"V 3d": {"electrons_per_atom": 2.9, "centre_eV": -3.33, "lower_mark_eV": -7.4, "upper_mark_eV": -0.1}, "P 3p": {"electrons_per_atom": 1.0, "centre_eV": -5.58, "lower_mark_eV": -7.0, "upper_mark_eV": -2.7}, "O 2p": {"electrons_per_atom": 5.0, "centre_eV": -3.4, "lower_mark_eV": -6.9, "upper_mark_eV": -1.1}}, "shares_within_0.3_eV_of_the_valence_band_top_percent": {"V 3d": 62, "O 2p": 34, "P 3p": 1, "Ca 3d": 1, "the rest": 3}, "shares_within_0.3_eV_of_the_conduction_band_bottom_percent": {"V 3d": 76, "O 2p": 20, "P 3p": 1, "the rest": 3}, "shares_of_the_highest_filled_state_percent": {"V 3d": 58, "O 2p": 39, "Ca 3d": 1, "the rest": 2}, "shares_of_the_lowest_empty_state_percent": {"V 3d": 79, "O 2p": 15, "P 3p": 2, "the rest": 4}}, "ground_state": {"method": "r²SCAN+U", "program": "our DFT code", "energy_above_hull_meV_per_atom": 0, "magnetic_order": "antiferromagnetic"}, "notes_on_the_results": {"notes": ["The remaining notes are on the crystal's structure and ground state.", "The electrons with a U may settle in several states, and this is the lowest that a search found in this cell."]}, "run_times": {"this_property": ["Our DFT code, r²SCAN+U single point with density of states, 2 runs (24 atoms, 96 k-points, 832-point k-mesh for the density of states, spin-polarised): 4.7 to 4.8 min each on 16 vCPUs (AMD EPYC).", "Of these, the runs added for the analysis of the shells (methods run: r²SCAN+U) used 76 vCPU-minutes.", "Of these, the runs added for the analysis of the band edges (methods run: r²SCAN+U) used 77 vCPU-minutes.", "A calculation may also rest on runs that weren't added for it."]}}